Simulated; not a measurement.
{"formula": "MgV2O6", "space_group": "Pbcn", "property": "relaxed structure and formation energy", "method": {"name": "r²SCAN", "program": "dft", "known_error": "On oxides and halides in our tests, it missed measured formation enthalpies by 0.07 eV per atom and volumes by 1% on average. Its competing phases and elements may have used one too. Put on one zero, their energies agreed within 0.13 meV per atom in nine of ten, but about one magnetic run in fifty ended in another state."}, "notes": ["A learned potential took the relaxation's first steps, and DFT finished it. No distortion of lower symmetry was looked for, except any that an order of spins or orbitals brings, so the crystal may be unstable against one.", "The hull is built from a list of measured and predicted phases of these elements, in the same method. Most of those were relaxed by a learned potential and then loosely by DFT, which in a few left the potential's cell as it was.", "In our tests the cohesive energies of 22 transition metals missed by 0.4 eV per atom on average, and a compound carries its elements' errors in proportion.", "A label such as O1 counts that element's sites, in the structure's order.", "The formation energy is relative to hcp Mg, bcc V and O₂ molecules.", "A real form can lie above another if it is made at high pressure or temperature. DFT can also misrank two forms, as r²SCAN puts rutile above anatase, and hcp Co above bcc.", "In our tests on thirteen oxides of pentavalent V, the gap in r²SCAN was from 13% narrower than the measured one to 30% wider, and more often wider."], "caution": "Some of these results are doubtful; see the notes after them.", "values": {"formation_energy_eV_per_atom": -2.655, "energy_above_hull_meV_per_atom": 21, "cohesive_energy_eV_per_atom": 5.78, "band_gap_eV": 2.48, "gap_is_direct": false, "least_direct_gap_eV": 2.53, "density_g_per_cm3": 4.07, "volume_Å3_per_atom": 10.06, "magnetic_order": "none", "dimensions_of_bonding": 3, "is_polar": false, "nearest_neighbours_Å": {"V–O": 1.66, "Mg–O": 2.05}, "neighbours": {"Mg": "6 O (2 at 2.05, 2 at 2.06 and 2 at 2.16 Å) [MgO₆ octahedron, angles 77 to 107°]", "V": "6 O (3 at 1.66 to 1.75 and 3 at 2.02 to 2.26 Å) [VO₆ octahedron, uneven bonds, angles 76 to 105°]", "O1": "1 V at 1.66 Å and 2 Mg at 2.06 and 2.16 Å", "O2": "2 V at 1.75 and 2.03 Å and 1 Mg at 2.05 Å", "O3": "3 V (1 at 1.75, 1 at 2.02 and 1 at 2.26 Å)"}, "shortest_distances_of_other_pairs_Å": {"Mg–Mg": 3.15, "V–V": 3.16, "Mg–V": 3.32}, "lowest_mixture_of_other_formulas": [{"formula": "Mg2V2O7", "space_group": "P2_1/c", "share_of_atoms": 0.611, "formation_energy_eV_per_atom": -2.782, "structure_is_from": "the Materials Project"}, {"formula": "V2O5", "space_group": "P4/n", "share_of_atoms": 0.389, "formation_energy_eV_per_atom": -2.478, "structure_is_from": "our own calculations"}], "energy_above_that_mixture_meV_per_atom": 9}, "measured": ["Measured on MgV2O6 (C2/m): formation enthalpy -2200.5 kJ/mol (298 K).", "Measured on MgV2O6 (C2/m): formation enthalpy -2200 kJ/mol (298 K, Kubaschewski's thermochemical tables).", "Measured on MgV2O6 (C2/m): volume 11.28 Å³/atom (diffraction)."], "structure": {"cell": {"a": 13.548, "b": 5.57, "c": 4.8}, "sites": [["Mg", "4c", 0, 0.1825, 0.25], ["V", "8d", 0.1624, 0.3154, 0.7452], ["O", "8d", 0.0837, 0.1219, 0.6022], ["O", "8d", 0.0986, 0.401, 0.0476], ["O", "8d", 0.2464, 0.3617, 0.4021]], "relaxed_in": "r²SCAN", "before_relaxation": {"source": "a calculated one from the Materials Project", "space_group": "Pbcn", "cell": {"a": 13.592, "b": 5.568, "c": 4.805}, "sites": [["Mg", "4c", 0, 0.1836, 0.25], ["V", "8d", 0.1626, 0.3164, 0.7427], ["O", "8d", 0.0834, 0.1203, 0.6012], ["O", "8d", 0.0988, 0.4011, 0.0482], ["O", "8d", 0.246, 0.3625, 0.4015]]}}, "notes_on_the_results": {"notes": ["Through its 6 O, Mg shares edges with 2 Mg, and corners with 8 V. Through its 6 O, V shares edges with 2 V, and corners with 4 Mg and 4 V (V–O–V 131 to 133°).", "The crystal lies 21 meV per atom above another structure of this formula, one built by analogy with a form of NiV₂O₆, in space group C2/c. That structure has a formation energy of −2.676 eV per atom and 13.5 Å³ per atom, and is listed with 18 atoms in its primitive cell. On its own mesh of k-points, that structure's gap is 3.2 eV in r²SCAN.", "The V₂O₅ in the mixture lies 12 meV per atom below a measured form, which is in space group Pmmn (COD 2020756).", "Another structure of this formula, a measured one (COD 1522587) in space group C2/m, lies 8 meV per atom below the crystal.", "The relaxed crystal is itself among the listed phases, one from the Materials Project, and the Materials Project or the COD lists a sample in its space group.", "No moments survive from a start with parallel spins.", "The band gap is indirect, from Γ to a point near k = (0, 0.36, 0). The least direct gap lies at a point near k = (0, 0.25, 0). Here k is in the reciprocal axes of the conventional cell."]}, "run_times": {"relaxation_and_ground_state": ["The learned potential PET-OMat, first guess at the structure, which DFT may not use (36 atoms): 13 s on 4 vCPUs (AMD EPYC).", "r²SCAN single point, 2 runs (36 atoms): 32 s (100 k-points) and 44 s (24 k-points, spin-polarised) on 4 vCPUs.", "r²SCAN relaxation (36 atoms, 24 k-points, 6 steps): 23 s on 4 vCPUs (Intel Xeon 6975P-C).", "r²SCAN single point with band energies, 2 runs (36 atoms, 24 k-points): 13 s (bands at 28 k-points) and 14 s (bands at 77 k-points) on 16 vCPUs.", "r²SCAN single point with band energies (36 atoms, 24 k-points, bands at 14 k-points): 14 s on 4 vCPUs (AMD EPYC 9R45).", "Together these used 16 vCPU-minutes."]}}